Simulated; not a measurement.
{"formula": "Mn2Al3Si2", "space_group": "Cm", "property": "band gap", "method": {"name": "HSE06, without phonons or spin–orbit coupling", "program": "dft", "known_error": "In our tests HSE06 closed several narrow gaps, of up to 0.3 eV, and an optical one of 0.75 eV. A zero can also be false where the real crystal has a lower symmetry."}, "caution": "Some of these results are doubtful; see the notes after them.", "structure": {"cell": {"a": 8.225, "b": 3.015, "c": 8.224, "beta": 115.28}, "sites": [["Mn", "2a", 0, 0, 0], ["Mn", "2a", 0.2867, 0, 0.3581], ["Al", "2a", 0.0542, 0, 0.501], ["Al", "2a", 0.2314, 0, 0.8737], ["Al", "2a", 0.4214, 0, 0.7005], ["Si", "2a", 0.5326, 0, 0.2431], ["Si", "2a", 0.7586, 0, 0.127]], "relaxed_in": "r²SCAN", "starting_structure": "a calculated one from the Alexandria database"}, "values": {"band_gap_eV": 0.0}, "ground_state": {"method": "r²SCAN", "program": "dft", "energy_above_hull_meV_per_atom": 130, "band_gap_eV": 0.0, "magnetic_order": "antiferromagnetic"}, "notes_on_the_results": {"notes": ["The valence and conduction bands overlap, by at least 0.24 eV.", "The moments change markedly in HSE06: one on Mn is 2.08 μB, against 0.67 μB in r²SCAN.", "The remaining notes are on the crystal's structure and ground state.", "DFT often gives a metal weak moments that the real one lacks, so this one's may not be real."]}, "run_times": {"this_property": ["HSE06 single point with band energies (14 atoms, 90 k-points, bands at 12 k-points, spin-polarised): 41 min on 16 vCPUs (AMD EPYC).", "HSE06 single point (14 atoms, 90 k-points, spin-polarised): 6.9 min on 16 vCPUs (AMD EPYC).", "Together these used 13 vCPU-hours."]}}